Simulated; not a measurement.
{"formula": "Ba2YCu2CoO7", "space_group": "Pmmm", "property": "relaxed structure and formation energy", "method": {"name": "r²SCAN+U (U = 2.3 eV on Co)", "program": "dft", "known_error": "On oxides and halides with a U in our tests, it missed measured formation enthalpies by 0.03 eV per atom and volumes by 1% on average. Its competing phases and elements may have used any of our builds. Put on one zero, their energies agreed within 0.13 meV per atom in nine of ten, but about one magnetic run in fifty ended in another state."}, "notes": ["A learned potential took the relaxation's first steps, and DFT finished it. No distortion of lower symmetry was looked for, except any that an order of spins or orbitals brings, so the crystal may be unstable against one.", "The hull is built from a list of measured and predicted phases of these elements, in the same method. Most of those were relaxed by a learned potential and then loosely by DFT, which in a few left the potential's cell as it was.", "The energies of the metals with a U, and of O₂, F₂ and Cl₂, each have a shift that is fitted to measured formation enthalpies.", "A label such as O1 counts that element's sites, in the structure's order.", "Our list of phases has no other structure of this formula, so none was compared.", "The relaxed crystal is itself among the listed phases, one from the Materials Project.", "r²SCAN binds monovalent Cu in oxides too weakly against divalent Cu and the metal, by about 0.1 eV for each Cu atom in our test against measurement. So it makes Cu₂O unstable against CuO and Cu, though the real one is stable.", "Its gap is called direct or indirect in the zone of the magnetic cell, which is twice as large as the crystal's primitive cell and folds its bands.", "r²SCAN+U can choose the wrong magnetic order, or give one to a crystal that really has none."], "caution": "Some of these results are doubtful; see the notes after them.", "values": {"formation_energy_eV_per_atom": -2.188, "energy_above_hull_meV_per_atom": 25, "band_gap_eV": 0.09, "gap_is_direct": false, "least_direct_gap_eV": 0.59, "density_g_per_cm3": 6.32, "volume_Å3_per_atom": 13.36, "magnetic_order": "antiferromagnetic", "kind_of_order_is_decided_in_this_method": true, "net_moment_μB_per_formula_unit": 0.0, "dimensions_of_bonding": 3, "is_polar": false, "nearest_neighbours_Å": {"Co–O": 1.8, "Cu–O": 1.93, "Y–O": 2.39, "Ba–O": 2.75}, "neighbours": {"Ba": "10 O (4 at 2.75, 2 at 2.92 and 4 at 2.94 Å)", "Y": "8 O (4 at 2.39 and 4 at 2.41 Å) [YO₈ cube]", "Cu": "5 O (2 at 1.93, 2 at 1.94 and 1 at 2.44 Å) [CuO₅ square pyramid]", "Co": "4 O (2 at 1.80 and 2 at 1.93 Å) [CoO₄ square]", "O1": "2 Co at 1.93 Å (180° apart) and 4 Ba at 2.92 Å", "O2 and O3": "2 Cu at 1.93 to 1.94 Å (169° apart), 2 Y at 2.39 to 2.41 Å and 2 Ba at 2.94 Å", "O4": "1 Co at 1.80 Å, 1 Cu at 2.44 Å (Co–O–Cu 180°) and 4 Ba at 2.75 Å"}, "shortest_distances_of_other_pairs_Å": {"Y–Cu": 3.17, "Cu–Cu": 3.22, "Ba–Cu": 3.41, "Ba–Co": 3.5, "Ba–Y": 3.66, "Ba–Ba": 3.84, "Y–Y": 3.84, "Co–Co": 3.84}, "lowest_mixture_of_other_formulas": [{"formula": "Ba2YCu4O8", "space_group": "Cmmm", "share_of_atoms": 0.385, "formation_energy_eV_per_atom": -1.978, "structure_is_from": "the Materials Project"}, {"formula": "Ba6Y2Co4O15", "space_group": "P2/c", "share_of_atoms": 0.297, "formation_energy_eV_per_atom": -2.565, "structure_is_from": "the Materials Project"}, {"formula": "Ba2YCu3O6", "space_group": "P4/mmm", "share_of_atoms": 0.176, "formation_energy_eV_per_atom": -2.205, "structure_is_from": "the Materials Project"}, {"formula": "Co3O4", "space_group": "Fd-3m", "share_of_atoms": 0.077, "formation_energy_eV_per_atom": -1.309, "structure_is_from": "the Materials Project"}, {"formula": "BaY2CuO5", "space_group": "Pnma", "share_of_atoms": 0.066, "formation_energy_eV_per_atom": -3.069, "structure_is_from": "the Materials Project"}], "energy_above_that_mixture_meV_per_atom": 25}, "structure": {"cell": {"a": 3.841, "b": 3.864, "c": 11.704}, "sites": [["Ba", "2q", 0, 0, 0.3123], ["Y", "1a", 0, 0, 0], ["Cu", "2t", 0.5, 0.5, 0.1377], ["Co", "1h", 0.5, 0.5, 0.5], ["O", "1d", 0.5, 0, 0.5], ["O", "2r", 0, 0.5, 0.1225], ["O", "2s", 0.5, 0, 0.1219], ["O", "2t", 0.5, 0.5, 0.3461]], "relaxed_in": "r²SCAN+U (U = 2.3 eV on Co)", "before_relaxation": {"source": "a calculated one from the Materials Project", "space_group": "Pmmm", "cell": {"a": 3.866, "b": 3.919, "c": 11.82}, "sites": [["Ba", "2q", 0, 0, 0.3162], ["Y", "1a", 0, 0, 0], ["Cu", "2t", 0.5, 0.5, 0.1402], ["Co", "1h", 0.5, 0.5, 0.5], ["O", "1d", 0.5, 0, 0.5], ["O", "2r", 0, 0.5, 0.1222], ["O", "2s", 0.5, 0, 0.122], ["O", "2t", 0.5, 0.5, 0.3474]]}}, "notes_on_the_results": {"notes": ["Through its 10 O, Ba shares faces with 4 Ba, 1 Y and 4 Cu, edges with 1 Ba and 4 Co, and corners with 6 Ba and 4 Y. Through its 8 O, Y shares faces with 2 Ba, edges with 4 Y and 8 Cu, and corners with 8 Ba. Through its 5 O, Cu shares faces with 4 Ba, edges with 4 Y, and corners with 4 Cu (Cu–O–Cu 169°) and 1 Co. Through its 4 O, Co shares edges with 8 Ba, and corners with 2 Cu and 2 Co (Co–O–Co 180°).", "The formation energy is relative to bcc Ba, hcp Y (ferromagnetic in r²SCAN, unlike the real metal; the moments lower that metal by about 40 meV per Y atom), fcc Cu, Co's fitted energy and O₂'s fitted energy.", "Occupations of the d shells' natural orbitals, out of 1 for each spin, with U = 2.3 eV on Co: Co, majority 1.00 × 3, 0.96, 0.60 and minority 1.00, 0.93, 0.41, 0.16, 0.15.", "The electrons with a U may settle in several states, and this is the lowest that a search found in this cell. The orbitals with a U have less symmetry than the starting structure, and the atoms were free to follow.", "The crystal has moments on Cu, which has no U, and in our tests on such compounds so narrow a gap in r²SCAN+U was typically a seventh of HSE06's."]}, "run_times": {"relaxation_and_ground_state": ["The learned potential PET-OMat, first guess at the structure, which DFT may not use (13 atoms): 8 s on 4 vCPUs (AMD EPYC).", "r²SCAN+U single point, 5 runs: from 19 s to 23 s (both of those: 26 atoms, 18 k-points, spin-polarised, light settings) on 4 vCPUs (AMD EPYC), summing to 1.8 min.", "r²SCAN+U single point, 17 runs (spin-polarised, light settings): from 11 s (13 atoms, 144 k-points) to 34 s (26 atoms, 72 k-points) on 16 vCPUs (AMD EPYC), summing to 5.8 min.", "r²SCAN+U search for the lowest filling of the orbitals, 2 runs (spin-polarised, light settings): 23 s (26 atoms, 9 k-points) and 3.0 min (13 atoms, 18 k-points) on 4 vCPUs (AMD EPYC).", "r²SCAN+U relaxation, 11 runs (spin-polarised): from 38 s (13 atoms, 486 k-points, 4 steps) to 2.0 min (26 atoms, 324 k-points, 2 steps) on 16 vCPUs (AMD EPYC), summing to 15 min.", "r²SCAN+U single point with band energies, 3 runs (26 atoms, 324 k-points, spin-polarised): from 81 s (bands at 30 k-points) to 1.7 min (bands at 27 k-points) on 16 vCPUs (AMD EPYC), summing to 4.7 min.", "Together these used 7.3 vCPU-hours."]}}